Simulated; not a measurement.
{"formula": "MgZn7Se8", "space_group": "F-43m", "property": "a dopant's or impurity's charge states, levels and formation energy", "of": {"defect": "interstitial Ag"}, "series": ["Guests between the atoms in MgZn7Se8 (F-43m)", "Ag between the atoms in different crystals"], "results": {"r²SCAN": {"method": {"name": "r²SCAN supercell at one k-point, searched from several starting structures in PBEsol, corrected for its size, and set against HSE06's band edges, with the energies of the states that are stable or nearly so from a larger supercell of 128 atoms", "program": "VASP 6.6.1 for the supercells and the alignment of the band edges, and our DFT code for the host's permittivities, gap in HSE06 and competing phases, with our own scripts for the search, the relaxations and the size correction", "known_error": "As it's run here, against 10 measured levels of interstitials (all in Si or Ge), this method was 0.08 eV off on average, or 7% of the gap (18% at worst), where guessing mid-gap is 27% off. Any that it didn't find in the gap (2) count as at its edge. That passed our mark. As it's run here, against 33 measured levels of 4d and 5d metals on a site (21 in Si or Ge), this method was 0.18 eV off on average, or 14% of the gap (35% at worst), and mostly too high, where guessing mid-gap is 26% off. Any that it didn't find in the gap (5) count as at its edge. That passed our mark. The tests of the method as it's run here weren't blind: the calculation, and our rules for which values count, were refined after results on those cases had been seen, though nothing was fitted to them. Formation energies were checked only for 8 interstitial 3d metals in Si, and were 0.43 eV (16%) from measured ones on average, and mostly too low.", "formation_energies": "They are VASP's, all shifted by under 0.01 eV, which is our DFT code's difference from it on single points at a charge of +1, each with its own elements. That is because VASP's PAW files here are lighter."}, "values": {"host_band_gap_in_HSE06_eV": 2.5, "stable_charges": [1, 0], "transition_levels": [{"charges": "+1/0", "rests_on": "a hydrogen-like model with r²SCAN's band mass", "above_valence_band_eV": 2.47, "below_conduction_band_eV": 0.02, "kind": "shallow donor"}], "formation_energy_with_fermi_level_at_valence_band_top_eV": {"+1": 0.24, "0": 2.71}, "formation_energy_with_fermi_level_in_mid_gap_eV": 1.48, "growth_for_these_energies": {"favours_the_defect": "most", "chemical_potentials_from_elements_at_0_K_eV": {"Ag": 0.0}, "in_equilibrium_with": ["elemental Ag"]}}, "bader_charges": {"method": "Bader's partition of r²SCAN's density in our DFT code, on VASP's structures and spins, in units of e. They are usually much smaller than formal charges.", "by_the_cell's_charge": {"+1": {"guest": 0.32, "nearest_neighbours": [{"element": "Zn", "count": 4, "mean_charge": 0.83, "in_the_perfect_crystal": 0.84}, {"element": "Se", "count": 6, "mean_charge": -0.91, "in_the_perfect_crystal": -0.94}]}}}, "second_code": {"method": "Our DFT code repeated the stable states in r²SCAN as single points on VASP's structures and spins, with its own PAW files and its own energies of the elements. It then searched each for a lower electronic state, with the spin free and the atoms held. The structures, the band edges, any change in a larger supercell and any hydrogen-like estimate are taken from the first calculation, so those aren't checked.", "formation_energy_from_the_elements_in_mid_gap": {"VASP_eV": 1.49, "dft_eV": 1.48, "difference_as_percent": -0.3}, "search_by_charge": {"+1": "It found no state more than 0.05 eV lower."}}}, "HSE06": {"method": {"name": "HSE06 supercell at one k-point, with the atoms relaxed from where r²SCAN left them after a search in PBEsol, and corrected for its size, with r²SCAN's changes of energy in a larger supercell of 128 atoms", "program": "Our DFT code, after the semilocal runs in VASP 6.6.1, with our own scripts for the search, the relaxations and the size correction", "known_error": "As it's run here, against 9 measured levels of interstitials (all in Si or Ge), this method was 0.13 eV off on average, or 12% of the gap (28% at worst), where guessing mid-gap is 26% off. Any that it didn't find in the gap (2) count as at its edge. That missed our pass mark, since it lacked over a fifth of the levels. It gave no value for 1 more. As it's run here, against 33 measured levels of 4d and 5d metals on a site (21 in Si or Ge), this method was 0.12 eV off on average, or 10% of the gap (32% at worst), and mostly too high, where guessing mid-gap is 26% off. Any that it didn't find in the gap (6) count as at its edge. That passed our mark. The tests of the method as it's run here weren't blind: the calculation, and our rules for which values count, were refined after results on those cases had been seen, though nothing was fitted to them."}, "values": {"host_band_gap_eV": 2.5, "stable_charges": [1, 0], "transition_levels": [{"charges": "+1/0", "rests_on": "a hydrogen-like model with r²SCAN's band mass", "above_valence_band_eV": 2.47, "below_conduction_band_eV": 0.02, "kind": "shallow donor"}]}}, "DD-RSH-CAM": {"method": {"name": "DD-RSH-CAM supercell at one k-point, with the atoms relaxed from where r²SCAN left them after a search in PBEsol, and corrected for its size, with r²SCAN's changes of energy in a larger supercell of 128 atoms", "program": "Our DFT code, after the semilocal runs in VASP 6.6.1, with our own scripts for the search, the relaxations and the size correction", "known_error": "As it's run here, against 9 measured levels of interstitials (all in Si or Ge), this method was 0.23 eV off on average, or 20% of the gap (54% at worst), and mostly too high, where guessing mid-gap is 26% off. Any that it didn't find in the gap (2) count as at its edge. That missed our pass mark, since it lacked over a fifth of the levels. It gave no value for 1 more. As it's run here, against 31 measured levels of 4d and 5d metals on a site (21 in Si or Ge), this method was 0.17 eV off on average, or 13% of the gap (32% at worst), and mostly too high, where guessing mid-gap is 25% off. Any that it didn't find in the gap (6) count as at its edge. That passed our mark. It gave no value for 2 more. The tests of the method as it's run here weren't blind: the calculation, and our rules for which values count, were refined after results on those cases had been seen, though nothing was fitted to them."}, "values": {"host_band_gap_eV": 3.2, "stable_charges": [1, 0], "transition_levels": [{"charges": "+1/0", "rests_on": "a hydrogen-like model with r²SCAN's band mass", "above_valence_band_eV": 3.18, "below_conduction_band_eV": 0.02, "kind": "shallow donor"}]}}}, "agreement": "The functionals r²SCAN, HSE06 and DD-RSH-CAM agree that this defect can turn positive (a donor level), and that it is stable at a charge of +1 and 0. A level counts here however deep it is, and needn't dope the crystal. The one level that can be compared is (+1/0): r²SCAN, HSE06 and DD-RSH-CAM make it shallow by the same hydrogen-like model, and differ by under 1% of the gap. These results aren't independent: the hybrids start from r²SCAN's structures and spins, or from each other's, and try no other charge, and r²SCAN takes HSE06's band edges.", "formation_energy_from_the_elements_in_mid_gap": {"about": "The guest comes from its element at 0 K, and any atom that it replaces returns to its own, so no compound limits their chemical potentials. The Fermi level is in the middle of HSE06's gap, and each method has its own lowest charge there. The elements have r²SCAN's structures and magnetic orders in each method, but for weak moments and moves worth under 0.05 eV, and any change that r²SCAN found in a larger supercell is added in each. Unless it's noted otherwise, the r²SCAN and rev-vdW-DF2 values are VASP's, shifted by our DFT code's difference from it on single points in r²SCAN. The HSE06 value comes from the same code and supercells as its levels, with no dispersion forces. The rev-vdW-DF2 value comes from single points in VASP on r²SCAN's structures and spins, at each charge within 0.5 eV of the lowest in r²SCAN. HSE06's and rev-vdW-DF2's formation energies haven't been checked against measurements.", "r²SCAN": {"program": "VASP, shifted towards our DFT code", "charge": 1, "energy_eV": 1.48}, "HSE06": {"program": "our DFT code", "charge": 1, "energy_eV": 1.45, "by_charge_with_fermi_level_at_valence_band_top_eV": {"+1": 0.2}}, "rev-vdW-DF2": {"program": "VASP, shifted towards our DFT code", "charge": 1, "energy_eV": 1.52}, "agreement": {"on_the_sign": "they agree", "spread_eV": 0.07, "spread_as_percent_of_the_mean_size": 5}}, "explaining_quantities": {"about": "These are for the first supercell, and the charges that came out stable, except those whose energy is only an estimate. Each functional relaxes from the last one's structure, and stops once it's predicted to gain under 8 meV more (16 in r²SCAN, after its first step), so distances may be a few hundredths of an Å off its own minimum, or still the last one's. One k-point can split bonds that should be equal, by as much as 6% for a soft centre in a narrow gap, and so a splitting of that size doesn't show a real distortion. A guest's move off its site may be false too. Orbitals are Kohn–Sham ones at the supercell's one k-point, which misses the band edges, and count from that functional's own valence-band top with no correction for the cell's charge, so they aren't transition levels. The nearest atoms needn't all be bonded.", "host_band_edges_on_r²SCAN's_structure_with_the_mean_potentials_aligned": {"r²SCAN": {"valence_band_top_eV": 0.0, "conduction_band_bottom_eV": 1.95}, "HSE06": {"valence_band_top_eV": -0.34, "conduction_band_bottom_eV": 2.16}}, "host_static_permittivity_in_r²SCAN_principal_values": [9.2, 9.2, 9.2], "r²SCAN": {"moments_and_shares": "within VASP's atomic spheres", "by_charge": {"+1": {"no_atom_moved_in_this_functional": true, "nearest_atoms_Å": {"Zn": [2.63, 2.63, 2.64, 2.66], "Se": [2.84, 2.86, 2.87, 2.88, 2.89, 2.91]}, "largest_move_of_a_host_atom_Å": 0.19, "the_cell's_moment_μB": 0, "highest_filled_orbital": {"eV": -0.16, "percent_on_the_guest": 2}, "lowest_empty_orbital": {"eV": 2.59, "percent_on_the_guest": 8}}}}, "HSE06": {"moments_and_shares": "Hirshfeld's and Voronoi's, in our DFT code", "by_charge": {"+1": {"nearest_atoms_Å": {"Zn": [2.65, 2.67, 2.67, 2.69], "Se": [2.84, 2.85, 2.85, 2.86, 2.87, 2.88]}, "largest_move_of_a_host_atom_Å": 0.21, "the_cell's_moment_μB": 0, "highest_filled_orbital": {"eV": -0.17, "percent_on_the_guest": 1}, "lowest_empty_orbital": {"eV": 3.18, "percent_on_the_guest": 5}}}}, "DD-RSH-CAM": {"moments_and_shares": "Hirshfeld's and Voronoi's, in our DFT code", "by_charge": {"+1": {"nearest_atoms_Å": {"Zn": [2.66, 2.67, 2.68, 2.69], "Se": [2.84, 2.85, 2.85, 2.86, 2.87, 2.88]}, "largest_move_of_a_host_atom_Å": 0.21, "the_cell's_moment_μB": 0, "highest_filled_orbital": {"eV": -0.18, "percent_on_the_guest": 1}, "lowest_empty_orbital": {"eV": 3.87, "percent_on_the_guest": 6}}}}}, "structure": {"host": {"relaxed_in": "r²SCAN", "relaxed_by": "our DFT code", "cell": {"a": 11.404}, "sites": [["Mg", "4a", 0, 0, 0], ["Zn", "4b", 0.5, 0.5, 0.5], ["Zn", "24g", 0.0001, 0.25, 0.25], ["Se", "16e", 0.128, 0.128, 0.128], ["Se", "16e", 0.6251, 0.6251, 0.6251]], "starting_structure": "an ordered model of a disordered alloy, made by putting other elements into a structure from the Materials Project or the Crystallography Open Database and relaxing it with the learned potential PET-OMat"}, "defect_in_r²SCAN": {"supercell_vectors_Å": [[0.0, 11.404, 0.0], [-11.404, 0.0, 0.0], [0.0, 0.0, 11.404]], "the_16_nearest_atoms_from_the_guest_by_charge_Å": {"+1": [["Zn", 1.49, 1.55, 1.5], ["Zn", 1.5, -1.51, -1.56], ["Zn", -1.56, -1.52, 1.5], ["Zn", -1.54, 1.53, -1.54], ["Se", -0.07, -2.84, -0.07], ["Se", -0.03, 0.02, 2.86], ["Se", 2.86, 0.03, -0.04], ["Se", -2.87, -0.03, -0.06], ["Se", -0.05, -0.01, -2.88], ["Se", -0.02, 2.91, -0.04], ["Mg", 1.42, -4.26, 1.41], ["Zn", 4.26, -1.42, 1.42], ["Zn", 1.42, -1.43, 4.26], ["Zn", -1.48, 1.47, 4.26], ["Zn", 4.27, 1.47, -1.48], ["Mg", -4.31, 1.46, 1.41]]}}}, "notes": {"on all the methods": ["Charges from +3 to −1 were calculated, in a supercell of 64 atoms whose images lie 11.4 Å apart. There, at one mean-value k-point, away from Γ, VASP relaxed 77 defect structures with PBEsol, and then, with r²SCAN, the best at each charge that the defect held. A relaxation stops, often at its first step in the second functional, once it is predicted to gain under 4 meV more in the first or 8 meV in the second (16 after its first step), and that gain is counted. One that runs out of steps may have up to 50 meV left. The size correction (after Kumagai and Oba) uses a static permittivity of 9.2. Of the structures in PBEsol, 36 began from random places, at charges of +1 and 0, and nine of these came to no usable end. An earlier best structure at each such charge was also relaxed further in PBEsol, towards a tolerance of 0.2 meV. Where PBEsol left other forms near the best there, the lowest few were relaxed in r²SCAN too. Last, three in PBEsol began from the best structure of a nearby charge. That stage found no clearly lower state that is counted.", "Only its likeliest places and some random ones were calculated, so a lower one may have been missed.", "A guest that takes a host atom's site, and leaves that atom between the others, can count as this defect too, but the search often misses such forms. The values aren't compared with those of the two as separate defects, which may cost less.", "Only the nearest neighbours are listed, so longer bonds may be left out.", "Every value leaves out spin–orbit coupling, which in r²SCAN narrows the host's gap by 0.12 eV (6%).", "The host was relaxed with its symmetry kept. On a coarser k-mesh that both codes took, VASP's gap with the supercell's PAW files differs from our DFT code's in HSE06 by −0.019 eV (−0.7%), and in DD-RSH-CAM by −0.023 eV (−0.7%).", "DD-RSH-CAM's share of exact exchange comes from the electronic permittivity in r²SCAN, and wasn't made self-consistent. Fitted to the screening in the random-phase approximation on r²SCAN's bands, its inverse range is 1.22 Å⁻¹.", "The search can still miss a lower structure. In 91 settled defects of a random sample, twelve further random starting structures at each charge that they held lowered the least energy at some Fermi level by over 0.1 eV in 11, in r²SCAN's first supercell. The median of those falls was 0.4 eV (17% of the gap), and the largest 1.9 eV. Counting unstable charges too, 27 of 424 states fell by over 0.1 eV. This record's search had one more round than was tested there, and how often that still misses a structure wasn't measured.", "To scale any error here, 0.1 eV is 4% of this crystal's gap in HSE06. The tests and other runs of ours that the methods' notes cite mostly used earlier builds of the programs."], "on r²SCAN": ["Aligned by the mean electrostatic potential, HSE06's valence-band top lies 0.34 eV below r²SCAN's, and its conduction-band bottom 0.20 eV above r²SCAN's, whose gap is 1.95 eV with the supercell's settings. Unless it is said below, a deep level stays put while those edges move, so its depth changes by that edge's shift.", "With r²SCAN, VASP also relaxed the states that are stable or nearly so in a larger supercell, of 128 atoms whose images lie 16.1 Å apart, and corrected them likewise. That changed their energies by +0.02 eV at +1. The results include those changes, while the structures are the first cell's. Any other charge takes the change of the nearest one that was repeated. Counting from the valence-band top, the first cell alone gave (+1/0) shallow, about 0.023 eV from the conduction-band bottom by a hydrogen-like model.", "The level (+1/0) is shallow: no deeper state of its electron was found by a search that began in PBEsol, and a hydrogen-like model with a calculated band mass of 0.14 free-electron masses binds it by roughly 0.023 eV.", "At a charge of +1, it has 4 Zn at 2.63 to 2.66 Å and 6 Se at 2.84 to 2.91 Å.", "Where Ag has a partly filled d or f shell, its levels are less sure, since r²SCAN misplaces such a shell.", "With the Fermi level at the valence-band top, the formation energy is 6.46 eV at a charge of −1. By these runs that charge is never stable, and in a larger cell the defect may not keep it.", "HSE06 often makes so wide a gap too narrow, by a few tenths of an eV or, in the widest, by over 2 eV, so levels may lie further from one edge or both than is given, and one just inside the true gap may be missed. The edges' error also passes into the formation energies of charged states, and of those with a shallow or localised carrier.", "The chemical potentials rest on energies at 0 K in r²SCAN, by our DFT code, of the elements, the host and any competing phases, each relaxed within its symmetry and searched for lower magnetic states in small cells. Those phases were picked from lists of known and predicted crystals by earlier calculations and learned potentials' estimates, so one may have been missed. Unmeasured cells that seem to be only the host with a little of the guest weren't counted."], "on HSE06": ["Our DFT code then relaxed the perfect cell and four of the defect's structures in HSE06, on the same lattice. The perfect cell's atoms hardly moved. The valence-band top and the gap of 2.50 eV are HSE06's by our DFT code for the crystal's own cell, whose atoms were relaxed likewise, but on a k-mesh and with its symmetry kept. That hardly changed the gap.", "At each structure's end our DFT code searched for a lower electronic state, with the net spin free. The atoms were held in that search, so it can miss a state that is lower only once they have moved. For the states that count it found none more than 0.03 eV lower.", "With r²SCAN, VASP also relaxed the states that are stable or nearly so in a larger supercell, of 128 atoms whose images lie 16.1 Å apart, and corrected them likewise. That changed their energies by +0.02 eV at +1. HSE06 wasn't run in that cell, and its energies at those charges are given the same changes. Any other charge takes the change of the nearest one that was repeated.", "As the Fermi level rises through the gap, the defect's charge goes from +1 to 0. (+1/0) is shallow: no deeper state of its electron was found, and a hydrogen-like model with a calculated band mass of 0.14 free-electron masses binds it by roughly 0.023 eV. No negative state was found to be stable in the gap.", "Counting from the valence-band top, the study from r²SCAN's energies, in the same gap, has (+1/0) shallow, about 0.023 eV from the conduction-band bottom by a hydrogen-like model.", "At a charge of +1, it has 4 Zn at 2.65 to 2.69 Å and 6 Se at 2.84 to 2.88 Å.", "The defect's own relaxation in HSE06 gained 0.01 eV at +1, 0.01 eV at 0 and 0.01 eV at −1.", "Where Ag has a partly filled d or f shell, its levels are less sure, since its starting structures and spins come from semilocal functionals, and a hybrid too can misplace such a shell.", "A shallow level's depth isn't the hybrid's own, since the model takes the mass and permittivity that the study in r²SCAN used. HSE06 often makes so wide a gap too narrow, by a few tenths of an eV or, in the widest, by over 2 eV, so levels may lie further from one edge or both than is given, and one just inside the true gap may be missed."], "on DD-RSH-CAM": ["Our DFT code then relaxed the perfect cell and five of the defect's structures in DD-RSH-CAM, on the same lattice. The perfect cell's atoms moved by up to 0.01 Å, which gained 0.02 eV, and the defect's structures were given the same moves beforehand. The valence-band top and the gap of 3.20 eV are DD-RSH-CAM's by our DFT code for the crystal's own cell, whose atoms were relaxed likewise, but on a k-mesh and with its symmetry kept. That hardly changed the gap. DD-RSH-CAM's share of exact exchange falls from 100% at short range to 16% at long range, which is the inverse of the crystal's electronic permittivity, and is half way between at 0.4 Å.", "At each structure's end our DFT code searched for a lower electronic state, with the net spin free. The atoms were held in that search, so it can miss a state that is lower only once they have moved. For the states that count it found none more than 0.03 eV lower.", "With r²SCAN, VASP also relaxed the states that are stable or nearly so in a larger supercell, of 128 atoms whose images lie 16.1 Å apart, and corrected them likewise. That changed their energies by +0.02 eV at +1. DD-RSH-CAM wasn't run in that cell, and its energies at those charges are given the same changes. Any other charge takes the change of the nearest one that was repeated.", "As the Fermi level rises through the gap, the defect's charge goes from +1 to 0. (+1/0) is shallow: no deeper state of its electron was found, and a hydrogen-like model with a calculated band mass of 0.14 free-electron masses binds it by roughly 0.023 eV. No negative state was found to be stable in the gap (though the crossing (+1/−1) lies only 0.38 eV inside the conduction band).", "Counting from the valence-band top, the study from r²SCAN's energies, in HSE06's gap of 2.5 eV, has (+1/0) shallow, about 0.023 eV from the conduction-band bottom by a hydrogen-like model.", "At a charge of +1, it has 4 Zn at 2.66 to 2.69 Å and 6 Se at 2.84 to 2.88 Å.", "The defect's own relaxation in DD-RSH-CAM gained 0.02 eV at +1, 0.01 eV at 0 and 0.01 eV at −1.", "Where Ag has a partly filled d or f shell, its levels are less sure, since its starting structures and spins come from semilocal functionals, and a hybrid too can misplace such a shell.", "A shallow level's depth isn't the hybrid's own, since the model takes the mass and permittivity that the study in r²SCAN used."]}, "run_times": ["HSE06 single point, with a search for lower states, in our DFT code (64 atoms): 278 s on 8 vCPUs (AMD EPYC).", "HSE06 relaxation, with a search for lower states, in our DFT code, 5 runs (64 to 65 atoms): 144 to 621 s each on 8 vCPUs (AMD EPYC, Intel Xeon).", "HSE06 band edges of the host in our DFT code, 2 runs (16 atoms): 53 to 92 s each on 16 vCPUs (Intel Xeon).", "HSE06 relaxation of the host's own cell in our DFT code (16 atoms): 105 s on 8 vCPUs (Intel Xeon).", "DD-RSH-CAM single point, with a search for lower states, in our DFT code (64 atoms): 599 s on 8 vCPUs (Intel Xeon).", "DD-RSH-CAM relaxation, with a search for lower states, in our DFT code, 6 runs (64 to 65 atoms): 657 to 1,450 s each on 8 vCPUs (AMD EPYC, Intel Xeon).", "DD-RSH-CAM band edges of the host in our DFT code, 2 runs (16 atoms): 64 to 142 s each on 16 vCPUs (AMD EPYC, Intel Xeon).", "DD-RSH-CAM relaxation of the host's own cell in our DFT code (16 atoms): 224 s on 8 vCPUs (Intel Xeon).", "HSE06 single point of a reference in our DFT code (1 atoms): 9 s on 8 vCPUs (AMD EPYC).", "r²SCAN single point, with a search for lower states, in our DFT code, 2 runs (64 to 65 atoms): 57 to 70 s each on 8 vCPUs (AMD EPYC).", "r²SCAN single point of a reference in our DFT code (1 atoms): 4 s on 8 vCPUs (AMD EPYC)."]}